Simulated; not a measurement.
{"step": "IrCp(CO)2* → Ir(cyclo[CCHCHCHCH])(CO)2* + H*", "covered_by": "(Cp)*, 3 in the cell, or 1.9 a nm²", "abbreviations": {"Cp": "cyclopentadienyl, C5H5"}, "face": "Ir(111)", "about": "Part of a network of reactions for the thermal atomic layer deposition of Ir on itself. The slab was cut from the crystal at rev-vdW-DF2's lattice (a = 3.859 Å), and is 11.1 Å thick, with its lowest 67% of atoms held. In rev-vdW-DF2's tests of this slab with Cl, CO and an adatom, a finer k-mesh than the energies' moved an energy of adsorption by up to 0.02 eV (1.0%), a wider cell (where the site was the same) by 0.05 eV (2.3%), and more held layers by 0.06 eV (2.9%), where the percentages are of those energies' mean size.", "method": "Plane-wave PAW DFT in our DFT code. rev-vdW-DF2 made the structures and vibrations, from starts that learned potentials proposed, and r²SCAN+rVV10, optB88-vdW and RPBE are single points on those structures. optB88-vdW is close kin to rev-vdW-DF2, so their agreement shows little. RPBE has no dispersion, so it binds large fragments too weakly, to the slab and to each other. A star marks what is adsorbed. Energies are electronic, with no zero-point energy unless they say so. PET-MAD ran with D3 dispersion. The slab is Ir150, with its lowest 100 atoms held, in a cell of 1.61 nm² by 27.5 Å, with a dipole correction. Its k-mesh is 2×2 shifted for structures and 3×3 shifted for energies, which are extrapolated from a Gaussian smearing of 0.2 eV. Each energy had a search for lower electronic states. rev-vdW-DF2's also tested for a magnet, and the other methods have spin only where it found one. In a bond or a structure the slab's atoms are marked (s) and the layer's (l), and z is from the slab's highest atom under the layer alone. Atoms count as bonded within 1.22 times the sum of their covalent radii plus 0.1 Å, and hollows of different stacking aren't told apart. Wavenumbers are with the slab held still, so by the reduced mass the stretch of a bond to one of its atoms is too low, by up to about half where that atom is much the lighter. The layer is held still too, so the stretch of a heavy atom's bond to one of its light atoms can be several times too low. The layer's copies are spectators, and whatever the equation names is added to them. Every structure has that same count, which stay whole on the slab but are arranged anew, and its energy is taken against the layer alone, as its own search arranged it, which needn't be the lowest way. What is added can squeeze the spectators into the rest of a small cell, which can cost more than on a wide face at this coverage. Only a metal atom that is added, bare or in a complex, may bond to spectators, and not if one of its ligands is their like. Any other bond to one counts as another species, and so as another step. Whether such a layer would form, or last at a process's temperature, isn't tested here. Each reactant and product is at its lowest found, in a cell of its own with the whole layer. But IrCp(CO)2* was sought by landing the free molecule, so a lower form may lie behind a barrier. A path may pass through such a form, and the values still count from the given one.", "the_layer_alone_in_rev-vdW-DF2": {"copies_by_their_bonds": {"C to 1 Ir (×5)": 3}}, "search": "The learned potential PET-MAD began 18 scans and 40 guesses with the bonds half made, tried tops in 64 further arrangements of the spectators, and refined the lowest. DFT tried 3 of its lowest paths, and a lower one may exist. Moves between sites, of the spectators too, are taken to be faster than the step.", "known_errors": ["Against 15 barriers of small molecules on Ru, Rh, Ir and NiAl, derived from measurements (three are those of functionals that match molecular beams, one of them RPBE), the mean absolute error was 0.41 eV (46% of the mean size) in rev-vdW-DF2, 0.50 (55%) in r²SCAN+rVV10, 0.35 (39%) in optB88-vdW and 0.16 (18%) in RPBE. On average rev-vdW-DF2 put the 7 from the gas 0.56 eV (77%) too low, the 5 splittings on the surface 0.29 eV (31%) too low and the 3 recombinations 0.28 eV (22%) too high. In rev-vdW-DF2, 29 differences between them of over 0.2 eV (0.87 on average) were 58% off, and 86% had the right sign. So rev-vdW-DF2 missed our pass mark (0.2 eV and 25%, with differences under 50% off and 85% right in sign). RPBE met it. Trends between faces are barely tested. No measured case had a halogen, a precursor or a large ligand, or was on Mo or a silicide.", "In all 26 whole reactions that were checked against tabulated enthalpies (of metal halides, carbonyls and RuO₄), all four methods put the way from the gaseous precursor to the film too far uphill, by a mean 1.6 to 1.9 eV a molecule (47% to 57% of the mean size). Their spread doesn't show this error, and how it's shared among the steps is unknown.", "That check is of clean faces. Among spectators only two values were checked, water's binding among O on Ru and CO's barrier to burning among O on Rh (with 0.44 of a layer, against the measured 0.5), and the mean absolute error was 0.18 eV (20% of the mean size) in rev-vdW-DF2, 0.33 (37%) in r²SCAN+rVV10, 0.18 (21%) in optB88-vdW and 0.27 (30%) in RPBE. These are too few for a pass.", "A lower arrangement may exist. A fragment that is no step's reactant has seldom had such a start.", "Of 161 random states and tops on covered faces, a search twice as long from another seed found one lower by over 0.1 eV for 29 (18%), by 1.12 eV at most, and only a higher one for 25. It found one for 1 of the 2 that had none.", "In 14 random cases with no spin in the narrower cells, VASP's r²SCAN+rVV10 gave the saddles' heights over their two ends within 0.008 eV of this program's on average (1.0% of their mean size), and 0.04 eV at worst."], "outcome": "The top is a saddle that was converged on DFT's forces, with a negative curvature along its mode. DFT relaxations from its two sides gave the structures before and after it. Those could stop at 0.05 eV/Å, so either may be a shelf and no true minimum.", "top_above_the_reactants_eV": {"covered": {"rev-vdW-DF2": 0.58, "r²SCAN+rVV10": 0.52, "optB88-vdW": 0.69, "RPBE": 0.53, "range": "0.17 eV, 29% of their mean size (0.17 eV without RPBE)"}, "clean": {"rev-vdW-DF2": 0.69, "r²SCAN+rVV10": 0.62, "optB88-vdW": 0.8, "RPBE": 0.69}}, "top_above_the_free_molecule_eV": {"covered": {"rev-vdW-DF2": -2.49, "r²SCAN+rVV10": -3.09, "optB88-vdW": -2.32, "RPBE": 0.28, "range": "3.37 eV, 165% of their mean size (0.77 eV without RPBE)", "signs": "differ, but only by RPBE's"}, "clean": {"rev-vdW-DF2": -2.86, "r²SCAN+rVV10": -3.46, "optB88-vdW": -2.65, "RPBE": -0.68}}, "rise_of_the_top_from_the_clean_face_eV": {"rev-vdW-DF2": 0.37, "r²SCAN+rVV10": 0.37, "optB88-vdW": 0.33, "RPBE": 0.96, "range": "0.63 eV, 124% of their mean size (0.04 eV without RPBE)", "signs": "agree"}, "entrance": "PET-MAD pressed the molecule through the layer onto the slab and lifted it off in several ways, and DFT relaxed only the highest point of the lowest one or two, with the height of its centre held and springs that keep its bonds from stretching far, which can raise it. A point whose layer then moved by over 0.8 Å is passed over, so the easiest way in may be lower. It lay 3.1 Å from the slab, and at -0.66 eV against the free molecule in rev-vdW-DF2. So no clear barrier over the gas was seen, but the potential may hide one further in.", "rates": {"about": "By transition-state theory, at kT/h over the highest in free energy of the top and the two sides, with no tunnelling, diffusion or count of equivalent paths. Where two fragments meet, a constant is per site, and is to be multiplied by both coverages. The adsorbate's atoms vibrate harmonically on a rigid slab, with imaginary modes and those under 50 cm⁻¹ raised to that, which understates the entropy of what is loosely bound. They leave out the layer's own vibrations and the entropy of its arrangements. The products apart have no energy here, so no rise to them is counted.", "°C": [200, 300, 400], "forward": {"rev-vdW-DF2_zero_point_change_to_the_top_eV": -0.14, "rev-vdW-DF2_prefactor_over_the_top_at_300_°C_per_s": "1.5e+13", "log10_rate_constant_per_s": {"rev-vdW-DF2": [8.3, 9.3, 9.9], "r²SCAN+rVV10": [9.0, 9.8, 10.4], "optB88-vdW": [7.2, 8.4, 9.1], "RPBE": [8.9, 9.7, 10.3], "range": [1.8, 1.4, 1.3], "range_without_RPBE": [1.8, 1.4, 1.3]}}, "from_the_gas": {"about": "Of an ideal gas that is trapped at every collision, and then either leaves or takes this step, on 15 sites a nm². It assumes a free way to where the path begins, which may be a ready hole in the layer, so the real chance may be orders of magnitude lower.", "collisions_per_site_and_s_at_10_Pa": [4600.0, 4100.0, 3800.0], "log10_chance_per_collision_if_the_way_in_is_free": {"rev-vdW-DF2": [0.0, 0.0, 0.0], "r²SCAN+rVV10": [0.0, 0.0, 0.0], "optB88-vdW": [0.0, 0.0, 0.0], "RPBE": [-8.5, -8.1, -7.8], "range": [8.5, 8.1, 7.8], "range_without_RPBE": [0.0, 0.0, 0.0]}}}, "in_rev-vdW-DF2": {"apart": {"IrCp(CO)2*": "Ir to 3 Ir; C to 1 Ir (×5)", "H*": "H to 1 Ir"}, "along_the_path": {"before": {"eV_against_the_top_on_the_structures_mesh": -0.09, "parting_C4–H5_Å": 1.15, "bonded": "Ir to 3 Ir; C to 1 Ir (×3); C to 2 Ir; H to 1 Ir"}, "top": {"eV_against_the_top_on_the_structures_mesh": 0.0, "parting_C4–H5_Å": 1.44, "bonded": "Ir to 3 Ir; C to 1 Ir (×3); C to 2 Ir; H to 1 Ir"}, "after": {"eV_against_the_top_on_the_structures_mesh": -0.46, "parting_C4–H5_Å": 2.5, "bonded": "Ir to 3 Ir; C to 1 Ir (×3); C to 2 Ir; H to 2 Ir"}}, "at_the_top": {"bonds_to_the_slab_Å": {"Ir1–Ir(s)": [2.57, 2.67, 2.82], "C2–Ir(s)": [2.16], "C4–Ir(s)": [2.06, 2.25], "H5–Ir(s)": [1.67], "C6–Ir(s)": [2.35], "C14–Ir(s)": [1.98]}, "own_bonds_Å": {"C2–C4": 1.49, "C4–C6": 1.44, "Ir1–C8": 2.12, "C6–C8": 1.47, "Ir1–C10": 2.16, "C2–C10": 1.51, "C8–C10": 1.47, "Ir1–C12": 1.84, "C12–O13": 1.17, "Ir1–C14": 2.08, "C14–O15": 1.19}, "bader_charge_e": -0.47, "bader_charges_e": {"Ir1": 0.46, "C2": -0.09, "C4": -0.19, "C6": -0.07, "C8": -0.09, "C10": -0.1, "C12": 0.88, "O13": -1.12, "C14": 0.78, "O15": -1.13}, "work_function_eV": {"the_layer_alone": 4.04, "with_it": 4.12}, "wavenumbers_cm-1": "666i 61 71 79 94 125 147 162 226 228 289 302 367 421 435 457 464 483 522 530 562 586 613 755 769 799 829 844 921 938 959 1004 1031 1143 1195 1265 1282 1322 1737 1903 1932 2942 3071 3086 3099", "to_the_nearest_spectators_Å": ["O15–H(l) 2.28", "C12–H(l) 2.53", "Ir1–H(l) 2.98"], "structure_Å": "Ir1 0.00 0.00 2.04; C2 -3.03 -0.59 1.98; H3 -3.93 -1.09 2.37; C4 -3.18 0.83 1.58; H5 -4.51 1.40 1.59; C6 -2.24 1.66 2.29; H7 -2.35 2.74 2.39; C8 -1.53 0.82 3.25; H9 -1.20 1.20 4.22; C10 -1.88 -0.57 2.95; H11 -1.80 -1.35 3.71; C12 0.99 -0.95 3.27; O13 1.60 -1.60 4.01; C14 1.16 1.72 1.96; O15 1.56 2.47 2.79; Ir(s) -0.22 -1.18 -0.24; Ir(s) -1.58 1.27 0.07; Ir(s) 1.16 1.32 0.02; Ir(s) -2.95 -1.16 -0.11; Ir(s) -4.34 1.27 -0.06; H(l) 1.05 4.68 2.49; H(l) 3.14 0.05 2.41; H(l) -0.41 -2.93 2.46"}}, "doubts": ["Some of these results are doubtful; see the notes after them."], "notes_on_the_results": {"doubts": ["IrCp(CO)2* has a ring that lies on the surface, and holds its Ir by only one carbon, so it's well on the way to splitting.", "IrCp(CO)2* on the clean face has a ring that lies on the slab, and holds its Ir by only one carbon, so it's well on the way to splitting."]}, "run_times": ["a search for a fragment's layers with the learned potential PET-MAD (230 atoms): 4,885 s on 16 vCPUs (AMD EPYC).", "anneals by molecular dynamics, and relaxations with a learned potential, and not DFT (180 atoms): 146 s on one shared H100.", "relaxations with a learned potential, and not DFT (180 atoms): 1 s on one shared H100.", "rev-vdW-DF2 relaxation of a slab in our DFT code, 4 runs (180 atoms): 257 to 403 s each on 16 vCPUs (AMD EPYC, Intel Xeon).", "a run of our DFT code that needed more memory, 3 runs (180 to 195 atoms): 338 to 474 s each on 16 vCPUs (AMD EPYC, Intel Xeon).", "rev-vdW-DF2 single point on a slab in our DFT code, with a search for lower electronic states, 3 runs (180 to 195 atoms): 884 to 1,667 s each on 32 vCPUs (AMD EPYC, Intel Xeon).", "a search for a fragment's poses with the learned potential PET-MAD (165 atoms): 2,507 s on 16 vCPUs (AMD EPYC).", "a search for a step's saddles with the learned potential PET-MAD, 2 runs (165 to 195 atoms): 1,190 to 2,551 s each on 16 vCPUs (AMD EPYC, Intel Xeon).", "a search for a fragment's poses among spectators with the learned potential PET-MAD (195 atoms): 1,752 s on 16 vCPUs (AMD EPYC).", "rev-vdW-DF2 search for a saddle and its ends in our DFT code, with the learned potential PET-MAD choosing the steps (195 atoms): 3,533 s on 16 vCPUs (AMD EPYC).", "r²SCAN+rVV10 single point on a slab in our DFT code, with a search for lower electronic states, 2 runs (180 to 195 atoms): 618 to 1,218 s each on 16 vCPUs (AMD EPYC, Intel Xeon).", "optB88-vdW single point on a slab in our DFT code, with a search for lower electronic states, 2 runs (180 to 195 atoms): 400 to 444 s each on 16 vCPUs (Intel Xeon).", "RPBE single point on a slab in our DFT code, with a search for lower electronic states, 2 runs (180 to 195 atoms): 299 to 559 s each on 16 vCPUs (AMD EPYC, Intel Xeon).", "rev-vdW-DF2 single point on a slab in our DFT code, with a search for lower electronic states (180 atoms): 213 s on 16 vCPUs (Intel Xeon).", "rev-vdW-DF2 force constants of an adsorbate by finite differences in our DFT code, 3 runs (195 atoms): 1,746 to 2,261 s each on 16 vCPUs (AMD EPYC, Intel Xeon)."]}